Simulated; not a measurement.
{"formula": "Cu2InSn2", "space_group": "C2/c", "property": "electric field gradients and quadrupole couplings", "method": {"name": "r²SCAN", "program": "dft", "known_error": "In our tests on 74 crystals, 83 quadrupole couplings of various elements lay typically 10% from the measured ones, and within 25% four times in five, though small ones can be far off."}, "notes": ["The gradients are for atoms at rest. Vzz is the tensor's principal value of largest size. A coupling is the size of eQVzz/h, for the isotope's tabulated quadrupole moment Q (Stone, IAEA, INDC(NDS)-0833, 2021).", "Spin–orbit coupling is left out, which can move the gradients at and beside In and Sn. In our tests it moved some heavy elements' by next to nothing, and Bi's in Bi₂Se₃ by over half.", "The remaining notes are on the crystal's structure and ground state.", "r²SCAN puts grey tin, the reference for Sn, about 0.1 eV per atom too far below white tin, the metal (against the real difference in Mehl et al., arXiv:2010.07168). So a metal's formation energy can be about 0.1 eV too high for each Sn atom, as our fit to measured intermetallics also finds, with a wide scatter. That changes its energy above the hull only where elemental Sn is a competing phase."], "caution": "Some of these results are doubtful; see the notes after them.", "structure": {"cell": {"a": 11.489, "b": 6.748, "c": 6.631, "beta": 125.44}, "sites": [["Cu", "8f", 0.078, 0.2444, 0.48], ["In", "4e", 0, 0.6024, 0.25], ["Sn", "8f", 0.178, 0.0818, 0.2368]], "relaxed_in": "r²SCAN", "starting_structure": "a calculated one from the Alexandria database"}, "values": {"sites": {"Cu": {"Vzz_1e21_V_per_m2": -2.72, "asymmetry": 0.13, "Vzz_axis": "towards a neighbouring Cu", "isotope": "63Cu", "quadrupole_coupling_size_MHz": 14.5, "highest_NQR_line_MHz": 7.25}, "In": {"Vzz_1e21_V_per_m2": 15.1, "asymmetry": 0.14, "isotope": "115In", "quadrupole_coupling_size_MHz": 282, "highest_NQR_line_MHz": 46.9}, "Sn": {"Vzz_1e21_V_per_m2": 17.9, "asymmetry": 0.27}}}, "ground_state": {"method": "r²SCAN", "program": "dft", "energy_above_hull_meV_per_atom": 100, "magnetic_order": "none"}, "notes_on_the_results": {"notes": ["Among the atoms of Cu, Vzz lies along 2 different directions.", "By Löwdin's projections, Cu's d orbitals hold 9.71 electrons, and dxy + dx²−y² − (dxz + dyz)/2 − dz² is 0.00, with z along the axis of Vzz. These counts move charge from anions to cations, so they compare only between sites with like neighbours, and to about 0.03 electron. A positive imbalance makes Vzz more positive, but uneven p orbitals, which aren't counted, often outweigh it.", "At In and Sn, a coarser mesh of k-points may change the gradient by up to a quarter, or by 0.04 × 10²¹ V/m² where it is small."]}, "run_times": {"this_property": ["r²SCAN single point with electric field gradients, 2 runs (10 atoms): 25 s (945 k-points) and 41 s (2,000 k-points) on 16 vCPUs (AMD EPYC).", "r²SCAN single point (10 atoms, 432 k-points): 16 s on 16 vCPUs (AMD EPYC).", "Together these used 22 vCPU-minutes."]}}